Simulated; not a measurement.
{"formula": "InTe2O5F", "space_group": "C222_1", "property": "band gap", "method": {"name": "HSE06, without phonons or spin–orbit coupling, but for the values that name the coupling", "program": "dft"}, "notes": ["HSE06's band edges were sought on its k-mesh, at points where the ground state's bands lie at or near their edges, and where its own levels pointed to a narrower gap. So a place that symmetry doesn't fix is usually taken from those bands, and is only rough.", "The change that spin–orbit coupling makes to the gap is from HSE06 made self-consistent with it.", "Coordinates of k are in the reciprocal axes of the conventional cell."], "values": {"band_gap_eV": 4.63, "gap_type": "indirect", "valence_top_at": "zone-boundary point k = (0.5, 0.5, 0)", "conduction_bottom_at": "zone-boundary point k = (0, 1, 0)", "least_direct_gap_eV": 4.81, "least_direct_gap_at": "near k = (0.5, 0.26, 0.03)", "band_gap_with_spin_orbit_eV": 4.57, "least_direct_gap_with_spin_orbit_eV": 4.72}, "structure": {"cell": {"a": 7.054, "b": 11.379, "c": 13.249}, "sites": [["In", "8c", 0.1481, 0.0979, 0.374], ["Te", "8c", 0.0866, 0.2311, 0.6088], ["Te", "8c", 0.177, 0.4477, 0.3538], ["O", "8c", 0.0168, 0.2172, 0.4737], ["O", "8c", 0.0554, 0.0431, 0.8742], ["O", "8c", 0.1384, 0.4016, 0.5854], ["O", "8c", 0.1527, 0.2661, 0.8372], ["O", "8c", 0.1844, 0.4834, 0.2161], ["F", "4a", 0.735, 0, 0], ["F", "4b", 0, 0.1752, 0.25]], "relaxed_in": "r²SCAN", "starting_structure": "a measured one from the Crystallography Open Database"}, "ground_state": {"method": "r²SCAN", "program": "dft", "energy_above_hull_meV_per_atom": 0, "band_gap_eV": 3.83, "band_gap_with_spin_orbit_eV": 3.77, "magnetic_order": "none"}, "notes_on_the_results": {"on_the_method": {"known_error": "In our tests on crystals other than halides to which it gave 4 to 6 eV, HSE06 missed 14 measured band gaps by 0.4 eV on average, nearly always too narrow, and 28 edges of absorption by as much, either way."}}, "run_times": {"this_property": ["HSE06 single point with band energies, 2 runs (36 atoms): 75 s (12 k-points, bands at 2 k-points) and 2.1 min (16 k-points, bands at 6 k-points) on 16 vCPUs (AMD EPYC).", "HSE06+SOC single point with band energies (36 atoms, 12 k-points, bands at 2 k-points): 23 min on 8 vCPUs (AMD EPYC).", "Together these used 3.9 vCPU-hours."]}}